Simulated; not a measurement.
{"formula": "ZnAuF6", "space_group": "P2_1/c", "property": "refractive index and optical absorption", "method": {"name": "r²SCAN by independent particles, moved to HSE06's gap, without excitons, local fields, phonons or spin–orbit coupling", "program": "dft", "known_error": "We have no test on magnets, and in our tests on 54 other crystals with direct gaps over 1.2 eV, it missed the refractive index measured below the gap by 3% on average."}, "notes": ["The onsets share the error of HSE06's gap. We have no test on such magnets, and in our tests on 44 magnetic insulators of 3d metals HSE06 missed the measured gap by 0.7 eV on average.", "The remaining notes are on the crystal's structure and ground state.", "r²SCAN can choose the wrong magnetic order, or give one to a crystal that really has none."], "caution": "Some of these results are doubtful; see the notes after them.", "structure": {"cell": {"a": 5.245, "b": 5.422, "c": 9.04, "beta": 123.32}, "sites": [["Zn", "2a", 0, 0, 0], ["Au", "2d", 0.5, 0, 0.5], ["F", "4e", 0.0963, 0.2009, 0.4319], ["F", "4e", 0.2749, 0.6915, 0.4404], ["F", "4e", 0.3783, 0.0433, 0.2552]], "relaxed_in": "r²SCAN", "starting_structure": "a calculated one from the Alexandria database"}, "values": {"refractive_index_at_long_wavelengths": 1.94, "electronic_permittivity": 3.75, "refractive_index_at_589_nm": 2.15, "refractive_index_at_589_nm_by_polarisation": {"at 7° from c": 2.08, "at 41° from a": 2.16, "at 13° from b": 2.21}, "birefringence_at_long_wavelengths": 0.064, "birefringence_at_589_nm": 0.129, "abbe_number": null, "onset_of_direct_absorption_at_1_per_μm_eV": 2.3, "onset_above_band_gap_eV": 0.19, "onset_of_direct_absorption_at_10_per_μm_eV": 2.41, "direct_absorption_at_589_nm_per_μm": 0, "efficiency_of_an_ideal_solar_cell_0.5_μm_thick_by_direct_absorption_percent": 14.7}, "ground_state": {"method": "r²SCAN", "program": "dft", "energy_above_hull_meV_per_atom": 55, "magnetic_order": "antiferromagnetic"}, "notes_on_the_results": {"notes": ["Every transition is moved up by 1.30 eV, which makes the least direct gap 2.11 eV, as in HSE06. That is also its band gap.", "The transition across r²SCAN's least direct gap is forbidden or nearly so: its Kane energy 2|p|²/m is under 0.01 eV. No transition at that point up to 3.0 eV higher has a mean Kane energy of 1 eV.", "Some polarisation reaches 1 per μm at 2.28 eV, and at 2.37 eV all of them do, a spread of 0.09 eV. The first polarisation lies at 44° from c and the last at 29° from a, 88° apart.", "Up to 9 eV, the mean ε₂, smoothed, has 5 peaks, of which the lowest in energy and the most prominent are 1.5 at 2.5 eV, 4.7 at 4.5 eV, 3.3 at 6.0 eV and 2.4 at 7.9 eV.", "The mean index doesn't rise from 656 nm to 486, where it is 2.08 and 2.06, so it has no Abbe number.", "Sunlight (AM1.5G) offers 12.2 mA/cm² above the band gap of 2.11 eV, of which a film 500 nm thick on a mirror, with no reflection at its front, absorbs 8.9. With only the radiative loss of a perfect absorber with that gap, a film's efficiency would be 14.7%. That is as uncertain as the absorption near the edge.", "The shift exceeds the gap that it corrects, so the strength of the absorption near the edge is uncertain. Where that absorption is strong, the index is uncertain too, even at long wavelengths. In a magnet one shift for all transitions is crude, and those within an ion's own shell, which colour many such crystals, are missing. If p, d or f levels of Au form a band edge, spin–orbit coupling mixes them, which can brighten a weak or forbidden transition, though not one that parity forbids, and can shrink the spread between polarisations.", "The remaining notes are on the crystal's structure and ground state.", "Without a U, the gap in r²SCAN of a compound with moments on an open d shell can be several times too narrow."]}, "run_times": {"this_property": ["HSE06 single point (32 atoms, 16 k-points, spin-polarised): 58 s on 16 vCPUs (AMD EPYC).", "r²SCAN single point with independent-particle optics, 2 runs (32 atoms, 96 k-points, spin-polarised): 69 s (1 k-point for the optics, 41 empty bands) and 56 min (93 empty bands) on 16 vCPUs (AMD EPYC).", "Together these used 16 vCPU-hours."]}}